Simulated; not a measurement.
{"property": "core-level binding energies and their shifts (XPS)", "surface": "hydroxylated hexagonal La₂O₃(0001), with 10.0 OH per nm²", "species": "What this step leaves on the surface.", "step": "First ligand exchange, on hydroxylated hexagonal La₂O₃(0001), with 10.0 OH per nm²: WF₆ binds at O–H and loses F as HF", "equation": "O–H* + WF₆ → O–WF₅* + HF", "notation": "A star marks what is bound to the surface.", "molecules": ["WF₆, tungsten hexafluoride", "HF, hydrogen fluoride"], "structure_from": "r²SCAN+rVV10 in our DFT code relaxed it, after a search with a learned potential. In that functional the step's energy is -2.43 eV, where a negative one is downhill. That doesn't show that the step occurs, and the product may have lower forms.", "series": ["Core levels after a step on several surfaces: WF₆ binds at X–H and loses F as HF, changing the surface"], "slab": "The slab was cut from the bulk crystal, with 2 layers of five planes, of which the lowest is held. Water was split on it, at places that were sought with the learned potential PET-MAD and ranked in r²SCAN+rVV10. Its top layer is an oxyhydroxide, with one OH in twelve buried. Its back is bare and relaxed. Here its cell has 60 O, 36 La, 11 H, W and 5 F in all, on 1.20 nm², which makes 0.83 of the added species per nm². The ending has many forms. This is the lowest that a search found in this cell, and an adsorbate may bring about a lower one. The clean face is metastable, as a rearranged form of a slab of 108 atoms lies about 0.2 eV lower in r²SCAN+rVV10.", "definition": "A binding energy is the energy that takes one electron out of that atom's core shell, with the other electrons relaxed and the nuclei held, as in the main line of an X-ray photoelectron spectrum (XPS). It counts from the clean face's vacuum level, with the substrate's own lines held where they are on the clean face, as spectra are aligned in practice. A measured spectrum counts from the sample's Fermi level, and so lies several eV lower, so it's the distances between the lines here, the substrate's included, that compare with one. A shift is this line less the other, so that a positive one is a higher binding energy. Its initial-state part is the change in the depth of the shell's Kohn–Sham level without a hole, and its final-state part is the rest, which is negative where the hole is better screened. Satellites, multiplets and vibrations are left out.", "method": "Plane-wave PAW DFT in VASP 6.6.1, in r²SCAN, HSE06 and PBEsol, all on that one structure, with a cutoff of 450 eV, real-space projectors, Gaussian smearing of 0.05 eV, the Γ point, and the Coulomb kernel cut off across the vacuum. The PAW files are O, La, H, W_sv_GW and F. Each energy is the difference of two self-consistent total energies, with and without the hole (ΔSCF). The hole is spherical and has no spin, and the rest of the core is frozen. The runs have no spin. The electron leaves the slab. Our own classical correction turns the thin slab, with a hole in every cell, into a thick solid with one hole. It treats the hole as a charge in a layered dielectric (after Komsa and Pasquarello, Phys. Rev. Lett. 110, 095505, 2013), whose permittivity is the slab's own answer to a field in r²SCAN. With a hole the bands' fillings are held, with few or no empty bands, so VASP's warnings of too few bands and of their order are expected. The energy is minimised until a step gains under 3 meV, or for at most 16 steps (twice, if those still gain over 30), in PBEsol from the ground state's orbitals, and then in each other functional from the last one's. That aims at the state which grows out of the ground state, though where the hole pulls an empty level down, electrons can drift into it. Charges are Bader's, from critic2, and count the hole's own. They're only a rough guide to a shift, since a hole makes its atom's basin swell, and the border between two atoms of one element moves easily. So a species' gain of Bader electrons overstates what the hole draws from the slab, most of all where its atom is bonded to the surface. A bond here is a distance within about 0.4 Å of the sum of two covalent radii.", "scale": "The calculation gives only differences, so each functional is made to match one measured line of each element, which no shift depends on: W 4f7/2 at 31.4 eV from the Fermi level in tungsten (as given by the X-Ray Data Booklet), with HSE06 made to match r²SCAN on a smaller cell of it; F 1s at 694.31 eV in HF gas (as given by Beach, 1985); O 1s at 539.9 eV in H2O gas (as given by Ozaki et al., 2016).", "known_errors": "Our lab check was on OH, water and small molecules on oxides, half of them on TiO₂. r²SCAN missed 14 measured shifts between two lines of one element in one sample by 0.30 eV on average, or 11% of their mean size (HSE06 by 0.31 eV and PBEsol by 0.29 eV), and by 1.1 at most, and had the right sign in 14 of the 14 of 0.2 eV or more. It missed 4 distances between lines of unlike elements by 0.34 eV on average, or 0.16% (HSE06 by 0.26 eV and PBEsol by 0.53 eV), and by 0.5 at most. That met our own marks. It had no case like this one, with such a species on this sort of substrate, so these values' errors may be larger. A transition metal's own line in a compound is less sure: r²SCAN missed 6 measured shifts of Ti, Cr, Fe and Co between gases by 0.45 eV on average, or 18% (HSE06 by 0.30 eV). The scale of W is set in a metallic crystal, and carries over to other materials less well. On such scales r²SCAN's binding energies of gases were off from measurements by -0.1 to +0.1 eV for Sn, -1.2 to -0.3 eV for Ti, -1.1 to -0.3 eV for Cr, +0.3 to +0.4 eV for Fe and +0.2 to +0.9 eV for Co (at most 0.3%), and no other element was tested. A distance between such a line and another element's has that error too, and shifts between like compounds should be surer. On the molecules by which we chose the PAW files, r²SCAN's shifts differed on average from those of all-electron PySCF, whose whole core relaxes, by 0.07 eV for W (1%; 4 molecules; 0.03 eV in the final-state part alone), 0.03 eV for F (3%; 8 molecules; 0.01 eV in the final-state part alone) and 0.03 eV for O (2%; 8 molecules; 0.05 eV in the final-state part alone). In tests on a few insulators and semiconductors, a line moved by 0.03 eV on average and 0.16 at most with the holes twice as far apart, at the same coverage (21 holes, in PBEsol); by 0.03 eV on average and 0.10 at most with a thicker slab (9 holes, in PBEsol); by 0.01 eV on average and 0.08 at most with a finer k-mesh (15 holes, in PBEsol); by 0.03 eV on average and 0.13 at most with a cutoff of 600 eV and exact projectors (9 holes, in r²SCAN). Between our thin slabs of one compound, the distance of the substrate's own lines from each other varies by up to about 0.4 eV (0.7 in SrTiO₃). No shift of a surface species from a free molecule was checked against measurements, and such a one also has the error of the face's vacuum level. The lines are for this coverage, and include the field of the species in the other cells. In three PBEsol tests outside metals, a quarter of the coverage moved a line by 0.14 to 0.37 eV, or 14 to 27% of the species' change to the vacuum level. A line also depends on its structure: bonds 0.02 Å shorter moved one molecule's Hf 4f by 0.22 eV.", "doubts_on_the_structure": ["Each line's atom is described by its bonds in the structure that was used."], "not_calculated": "La's line, which charge transfer splits in two.", "substrate": {"about": "Its own lines are of a hole on one atom near the clean slab's middle, which is only 6 Å under its outermost atoms, moved by their initial-state shifts to the mean of that element's atoms there.", "doubt": "The energy of the hole in O was slow to settle, so such a line, and the shifts from it, are less sure.", "binding_energy_eV": {"O 1s": {"r²SCAN": 532.08, "HSE06": 532.0, "PBEsol": 532.34}}, "standard_deviation_of_those_atoms'_levels_in_r²SCAN_eV": {"O": 0.11}, "electronic_permittivity_in_the_slab's_middle_in_r²SCAN": 4.2, "change_of_the_vacuum_level_from_the_clean_face's_in_r²SCAN_eV": 1.67}, "lines": [{"line": "W 4f7/2", "atom": "W1", "which_is": "W in F5W, bonded to 5 F, and to 2 O of the surface", "atoms_like_it_with_itself": 1, "bond_lengths_ang": {"F": [1.87, 1.9, 2.02, 2.09, 2.13], "surface O": [1.8, 1.84]}, "height_over_the_clean_face's_outermost_heavy_atom_ang": 0.9, "doubt": "Its energy was slow to settle, as La₂O₃'s is without a hole too, and so is a little less sure.", "binding_energy_eV": {"r²SCAN": 39.63, "HSE06": 40.07, "PBEsol": 39.19}, "shifts": [{"from": "free WF6's W bonded to 6 F", "eV": {"r²SCAN": -6.24, "HSE06": -6.38, "PBEsol": -5.99}, "initial-state_part_in_r²SCAN_eV": -4.25, "final-state_part_in_r²SCAN_eV": -1.99}], "in_r²SCAN": {"bader_charge_without_and_with_the_hole_e": [3.2, 3.03], "species'_gain_of_bader_electrons_with_the_hole": 0.67, "correction_for_the_hole's_images_already_included_eV": 3.08}}, {"line": "F 1s", "atom": "F2", "which_is": "F in F5W, bonded to W, and to 2 La of the surface", "atoms_like_it_with_itself": 1, "bond_lengths_ang": {"W": [2.13], "surface La": [2.42, 2.85]}, "height_over_the_clean_face's_outermost_heavy_atom_ang": 0.0, "doubt": "Its energy was slow to settle, as La₂O₃'s is without a hole too, and so is a little less sure.", "binding_energy_eV": {"r²SCAN": 687.96, "HSE06": 687.85, "PBEsol": 687.91}, "shifts": [{"from": "free WF6's F bonded to W", "eV": {"r²SCAN": -5.43, "HSE06": -5.6, "PBEsol": -5.43}, "initial-state_part_in_r²SCAN_eV": -4.1, "final-state_part_in_r²SCAN_eV": -1.33}], "in_r²SCAN": {"bader_charge_without_and_with_the_hole_e": [-0.76, -0.04], "species'_gain_of_bader_electrons_with_the_hole": 0.2, "correction_for_the_hole's_images_already_included_eV": 3.01}}, {"line": "F 1s", "atom": "F3", "which_is": "F in F5W, bonded to W, and to La of the surface", "atoms_like_it_with_itself": 1, "bond_lengths_ang": {"W": [2.09], "surface La": [2.52]}, "height_over_the_clean_face's_outermost_heavy_atom_ang": 0.4, "doubt": "Its energy was slow to settle, as La₂O₃'s is without a hole too, and so is a little less sure.", "binding_energy_eV": {"r²SCAN": 687.69, "HSE06": 687.6, "PBEsol": 687.66}, "shifts": [{"from": "free WF6's F bonded to W", "eV": {"r²SCAN": -5.7, "HSE06": -5.85, "PBEsol": -5.68}, "initial-state_part_in_r²SCAN_eV": -4.37, "final-state_part_in_r²SCAN_eV": -1.33}], "in_r²SCAN": {"bader_charge_without_and_with_the_hole_e": [-0.74, -0.03], "species'_gain_of_bader_electrons_with_the_hole": 0.21, "correction_for_the_hole's_images_already_included_eV": 3.07}}, {"line": "F 1s", "atom": "F4", "which_is": "F in F5W, bonded to W", "atoms_like_it_with_itself": 2, "bond_lengths_ang": {"W": [1.9]}, "height_over_the_clean_face's_outermost_heavy_atom_ang": 2.3, "doubt": "Its energy was slow to settle, as La₂O₃'s is without a hole too, and so is a little less sure.", "binding_energy_eV": {"r²SCAN": 687.77, "HSE06": 687.7, "PBEsol": 687.75}, "shifts": [{"from": "free WF6's F bonded to W", "eV": {"r²SCAN": -5.63, "HSE06": -5.75, "PBEsol": -5.59}, "initial-state_part_in_r²SCAN_eV": -4.44, "final-state_part_in_r²SCAN_eV": -1.19}], "in_r²SCAN": {"bader_charge_without_and_with_the_hole_e": [-0.64, 0.04], "species'_gain_of_bader_electrons_with_the_hole": 0.33, "range_of_the_like_atoms'_initial-state_shifts_from_this_one_eV": [0.0, 0.07], "correction_for_the_hole's_images_already_included_eV": 3.31}}, {"line": "F 1s", "atom": "F5", "which_is": "F in F5W, bonded to W", "atoms_like_it_with_itself": 1, "bond_lengths_ang": {"W": [1.87]}, "height_over_the_clean_face's_outermost_heavy_atom_ang": 2.3, "doubt": "Its energy was slow to settle, as La₂O₃'s is without a hole too, and so is a little less sure.", "binding_energy_eV": {"r²SCAN": 688.44, "HSE06": 688.39, "PBEsol": 688.4}, "shifts": [{"from": "free WF6's F bonded to W", "eV": {"r²SCAN": -4.95, "HSE06": -5.06, "PBEsol": -4.94}, "initial-state_part_in_r²SCAN_eV": -3.74, "final-state_part_in_r²SCAN_eV": -1.21}], "in_r²SCAN": {"bader_charge_without_and_with_the_hole_e": [-0.62, 0.05], "species'_gain_of_bader_electrons_with_the_hole": 0.35, "correction_for_the_hole's_images_already_included_eV": 3.31}}, {"line": "O 1s", "atom": "O6", "which_is": "surface O bonded to 3 La, and to W of the species", "atoms_like_it_with_itself": 1, "bond_lengths_ang": {"La": [2.58, 2.69, 2.79], "species W": [1.84]}, "height_over_the_clean_face's_outermost_heavy_atom_ang": -0.7, "doubt": "Its energy was slow to settle, as La₂O₃'s is without a hole too, and so is a little less sure.", "binding_energy_eV": {"r²SCAN": 533.96, "HSE06": 533.98, "PBEsol": 534.06}, "shifts": [{"from": "the substrate's own line", "eV": {"r²SCAN": 1.88, "HSE06": 1.98, "PBEsol": 1.72}, "initial-state_part_in_r²SCAN_eV": 1.5, "final-state_part_in_r²SCAN_eV": 0.38}], "in_r²SCAN": {"bader_charge_without_and_with_the_hole_e": [-1.16, -0.73], "correction_for_the_hole's_images_already_included_eV": 3.03}}, {"line": "O 1s", "atom": "O7", "which_is": "surface O bonded to 2 H and 2 La", "atoms_like_it_with_itself": 1, "bond_lengths_ang": {"H": [0.99, 1.0], "La": [2.58, 2.72]}, "hydrogen_bonds": ["donated to O, 1.62 Å from the H", "donated to F, 1.58 Å from the H"], "height_over_the_clean_face's_outermost_heavy_atom_ang": 0.2, "doubt": "Its energy was slow to settle, as La₂O₃'s is without a hole too, and so is a little less sure.", "binding_energy_eV": {"r²SCAN": 536.14, "HSE06": 536.13, "PBEsol": 536.07}, "shifts": [{"from": "the substrate's own line", "eV": {"r²SCAN": 4.06, "HSE06": 4.12, "PBEsol": 3.73}, "initial-state_part_in_r²SCAN_eV": 2.13, "final-state_part_in_r²SCAN_eV": 1.93}], "in_r²SCAN": {"bader_charge_without_and_with_the_hole_e": [-1.39, -0.85], "correction_for_the_hole's_images_already_included_eV": 3.04}}, {"line": "O 1s", "atom": "O8", "which_is": "surface O bonded to 2 La, and to W of the species", "atoms_like_it_with_itself": 1, "bond_lengths_ang": {"La": [2.54, 2.66], "species W": [1.8]}, "height_over_the_clean_face's_outermost_heavy_atom_ang": 0.2, "doubt": "Its energy was slow to settle, as La₂O₃'s is without a hole too, and so is a little less sure.", "binding_energy_eV": {"r²SCAN": 533.91, "HSE06": 533.95, "PBEsol": 534.02}, "shifts": [{"from": "the substrate's own line", "eV": {"r²SCAN": 1.83, "HSE06": 1.95, "PBEsol": 1.68}, "initial-state_part_in_r²SCAN_eV": 1.4, "final-state_part_in_r²SCAN_eV": 0.43}], "in_r²SCAN": {"bader_charge_without_and_with_the_hole_e": [-1.07, -0.68], "correction_for_the_hole's_images_already_included_eV": 3.08}}], "agreement_of_the_functionals": {"shifts_whose_sign_they_agree_on": 8, "shifts_whose_sign_they_disagree_on": 0, "their_mean_span": "0.24 eV, or 5% of the shifts' mean size"}, "clean_face's_top_atoms'_binding_energies_in_r²SCAN_eV": ["O bonded to H and 2 La, 0.0 Å deep: 534.17", "O bonded to H and 3 La, 0.3 Å deep: 534.66", "O bonded to 4 La, 2.4 Å deep: 532.16", "O bonded to 6 La, 3.3 Å deep: 531.82", "O bonded to 5 La, 3.2 Å deep: 531.90"], "structure": {"about": "In Å, with z along the outward normal. The atoms with lines are numbered, and the rest of the species and the slab's nearest atoms follow.", "cell_ang": [[11.786, 0.0, 0.0], [-5.893, 10.207, 0.0], [0.0, 0.0, 24.0]], "atoms": ["W1 0.00 0.00 0.00", "F2 -1.84 -0.65 -0.85", "F3 1.65 1.20 -0.47", "F4 -1.23 0.10 1.44", "F5 1.24 -0.11 1.40", "O6 0.62 -0.73 -1.57", "O7 1.49 -3.50 -0.68", "O8 -0.74 1.51 -0.63", "F -0.19 -1.96 0.47", "H 0.93 -2.90 -0.11", "H 2.46 -3.50 -0.40", "H -1.20 -3.50 -0.73", "H 0.93 3.41 -0.44", "La -1.32 -1.72 -2.96", "La 0.69 1.82 -2.71", "O 4.00 -3.34 -0.85", "La 0.76 -5.22 -2.45", "La -2.96 1.65 -2.10", "La 2.66 -2.08 -2.69", "O -3.31 -0.44 -3.25", "O 0.89 3.88 -1.29", "H -3.03 4.19 -0.17", "O -1.29 -3.77 -1.65", "H 4.12 -0.46 -0.68", "O -0.68 0.37 -4.11", "O -3.07 3.98 -1.10", "O 2.76 -4.39 -3.34", "O -1.41 2.98 -3.26", "H 4.54 -2.89 -0.19", "O 0.62 -2.67 -4.10", "O 2.88 2.35 -3.26", "O 2.62 -0.08 -4.15", "O 4.26 -0.50 -1.64"]}, "run_times": ["the ground state of a slab in VASP, in PBEsol and then r²SCAN and then HSE06, with its answer to a field (113 atoms): 4,960 s on 16 vCPUs (AMD EPYC).", "a core hole of a slab in VASP, in PBEsol and then r²SCAN and then HSE06, 8 runs (113 atoms): 2,905 to 4,136 s each on 16 vCPUs (AMD EPYC, Intel Xeon)."]}